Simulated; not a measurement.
{"formula": "Y3Ru3Zn", "space_group": "Cmcm", "property": "plasma frequency and Fermi velocity", "method": {"name": "r²SCAN", "program": "The DFT code and BoltzTraP2 26.3.1", "known_error": "In our tests on 28 metals, its plasma frequencies missed the measured ones by 13% in the median and were mostly too high, most of all in the magnets Fe and FeSn, at 1.7 and 2.6 times the measured."}, "notes": ["BoltzTraP2 interpolated the bands from 885 irreducible k-points. The sums over the Fermi surface are at 300 K, without spin–orbit coupling. The plasma frequency is Drude's, unscreened. All electrons are taken to have one mean free path λ, which isn't calculated. Correlations that make electrons heavier are left out."], "values": {"plasma_frequency_eV": 3.02, "rms_fermi_velocity_1e5_m_per_s": 3.3, "resistivity_times_mean_free_path_1e-16_ohm_m2": 20.1, "lowest_plasma_frequency_eV": 2.77, "highest_plasma_frequency_eV": 3.42, "resistivity_times_mean_free_path_along_best_axis_1e-16_ohm_m2": 17.6, "resistivity_times_mean_free_path_along_worst_axis_1e-16_ohm_m2": 23.6}, "structure": {"cell": {"a": 4.342, "b": 10.157, "c": 13.102}, "sites": [["Y", "4c", 0, 0.0008, 0.25], ["Y", "8f", 0, 0.2904, 0.1046], ["Ru", "4c", 0, 0.7022, 0.25], ["Ru", "8f", 0, 0.4215, 0.5913], ["Zn", "4a", 0, 0, 0]], "relaxed_in": "r²SCAN", "starting_structure": "a calculated one from the Alexandria database"}, "ground_state": {"method": "r²SCAN", "program": "dft", "energy_above_hull_meV_per_atom": 15, "magnetic_order": "none"}, "notes_on_the_results": {"notes": ["The plasma frequency is 3.42 eV along a, 2.82 along b and 2.77 along c, with a root mean square of 3.02. On their own k-mesh, these sums have 0.66 states per eV and atom at the Fermi level.", "The resistivity times λ is 17.6 × 10⁻¹⁶ Ω m² along a, 20.0 along c and 23.6 along b, with a harmonic mean of 20.1."]}, "run_times": {"this_property": ["r²SCAN single point with band energies, 7 runs (14 atoms, 160 k-points): from 14 s (bands at 60 k-points) to 42 s (bands at 885 k-points) on 16 vCPUs (AMD EPYC), summing to 3.3 min.", "BoltzTraP2, band interpolation and Boltzmann transport, 4 runs (14 atoms, 9 bands): from 3 s (60 irreducible k-points) to 6 s (885 irreducible k-points) on 4 vCPUs (Intel Xeon), summing to 15 s.", "Together these used 54 vCPU-minutes."]}}